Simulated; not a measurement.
{"formula": "Y2Pt4GaAl3", "space_group": "P-4m2", "property": "electric field gradients and quadrupole couplings", "method": {"name": "r²SCAN", "program": "our DFT code", "known_error": "In our tests on 74 crystals, 83 quadrupole couplings of various elements lay typically 10% from the measured ones, and within 25% four times in five, though small ones can be far off."}, "notes": ["The gradients are for atoms at rest. Vzz is the tensor's principal value of largest size. A coupling is the size of eQVzz/h, for the isotope's tabulated quadrupole moment Q (Stone, IAEA, INDC(NDS)-0833, 2021). A site's number counts its element's sites in the structure's order. The gradients are calculated with harder PAW data than usual, which can change the gradients at elements other than Pt by about a tenth.", "Spin–orbit coupling is left out, which can move the gradients at and beside Pt. In our tests it moved some heavy elements' by next to nothing, and Bi's in Bi₂Se₃ by over half.", "At Y, Ga, Al1 and Al2, a coarser mesh of k-points may change the gradient by up to a quarter, or by 0.04 × 10²¹ V/m² where it is small."], "caution": "Some of these results are doubtful; see the notes after them.", "values": {"sites": {"Y": {"Vzz_1e21_V_per_m2": 5.61, "asymmetry": 0.15}, "Ga": {"Vzz_1e21_V_per_m2": -1.19, "asymmetry": 0.0, "isotope": "69Ga", "quadrupole_coupling_size_MHz": 4.93, "highest_NQR_line_MHz": 2.47}, "Al1": {"Vzz_1e21_V_per_m2": -0.97, "asymmetry": 0.0, "isotope": "27Al", "quadrupole_coupling_size_MHz": 3.46, "highest_NQR_line_MHz": 1.04}, "Al2": {"Vzz_1e21_V_per_m2": -1.76, "asymmetry": 0.02, "isotope": "27Al", "quadrupole_coupling_size_MHz": 6.23, "highest_NQR_line_MHz": 1.87}}}, "structure": {"cell": {"a": 4.145, "c": 10.579}, "sites": [["Y", "2g", 0, 0.5, 0.2565], ["Pt", "1a", 0, 0, 0], ["Pt", "1b", 0.5, 0.5, 0], ["Pt", "2g", 0, 0.5, 0.639], ["Ga", "1c", 0.5, 0.5, 0.5], ["Al", "1d", 0, 0, 0.5], ["Al", "2g", 0, 0.5, 0.8681]], "relaxed_in": "r²SCAN", "starting_structure": "a calculated one from the Alexandria database"}, "ground_state": {"method": "r²SCAN", "program": "our DFT code", "energy_above_hull_meV_per_atom": 29, "magnetic_order": "none"}, "notes_on_the_results": {"notes": ["At Pt1, a coarser mesh of k-points changes the gradient by 11%.", "At Pt2, a coarser mesh of k-points changes the gradient by 11%.", "At Pt3, a coarser mesh of k-points changes the gradient by 6%.", "By Löwdin's projections, Pt1's d orbitals hold 9.01 electrons, and dxy + dx²−y² − (dxz + dyz)/2 − dz² is −0.08, with z along the axis of Vzz; Pt2's d orbitals hold 9.02 electrons, and dxy + dx²−y² − (dxz + dyz)/2 − dz² is −0.08, with z along the axis of Vzz; Pt3's d orbitals hold 9.03 electrons, and dxy + dx²−y² − (dxz + dyz)/2 − dz² is 0.00, with z along the axis of Vzz. These counts move charge from anions to cations, so they compare only between sites with like neighbours, and to about 0.03 electron. A positive imbalance makes Vzz more positive, but uneven p orbitals, which aren't counted, often outweigh it.", "The gradient at Pt1, Pt2 and Pt3 is what is left of large parts that cancel. In our repeats of gradients over 0.3 × 10²¹ V/m² that passed our other checks, our DFT code's and VASP's sizes differed by over a quarter at 3 of 36 sites of Pd and 12 of 55 of Pt."]}, "run_times": {"this_property": ["Our DFT code, r²SCAN single point with electric field gradients (10 atoms, 2,250 k-points, 800 eV cutoff): 74 s on 16 vCPUs (AMD EPYC).", "Our DFT code, r²SCAN single point with electric field gradients (10 atoms, 968 k-points, 800 eV cutoff): 1.9 min on 4 vCPUs (AMD EPYC).", "Our DFT code, r²SCAN single point (10 atoms, 486 k-points): 29 s on 4 vCPUs (AMD EPYC).", "Together these used 29 vCPU-minutes."]}}